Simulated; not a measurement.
{"formula": "HfRh4Zn2Sn", "space_group": "P4/mmm", "property": "plasma frequency and Fermi velocity", "method": {"name": "r²SCAN", "program": "The DFT code and BoltzTraP2 26.3.1", "known_error": "In our tests on 28 metals, its plasma frequencies missed the measured ones by 13% in the median and were mostly too high, most of all in the magnets Fe and FeSn, at 1.7 and 2.6 times the measured."}, "notes": ["BoltzTraP2 interpolated the bands from 396 irreducible k-points. The sums over the Fermi surface are at 300 K, without spin–orbit coupling. The plasma frequency is Drude's, unscreened. All electrons are taken to have one mean free path λ, which isn't calculated. Correlations that make electrons heavier are left out."], "values": {"plasma_frequency_eV": 3.39, "rms_fermi_velocity_1e5_m_per_s": 5.88, "resistivity_times_mean_free_path_1e-16_ohm_m2": 27.0, "lowest_plasma_frequency_eV": 3.28, "highest_plasma_frequency_eV": 3.61, "resistivity_times_mean_free_path_along_best_axis_1e-16_ohm_m2": 20.1, "resistivity_times_mean_free_path_along_worst_axis_1e-16_ohm_m2": 32.6}, "structure": {"cell": {"a": 4.303, "c": 6.478}, "sites": [["Hf", "1a", 0, 0, 0], ["Rh", "4i", 0, 0.5, 0.2532], ["Zn", "1b", 0, 0, 0.5], ["Zn", "1c", 0.5, 0.5, 0], ["Sn", "1d", 0.5, 0.5, 0.5]], "relaxed_in": "r²SCAN", "starting_structure": "a calculated one from the Open Quantum Materials Database"}, "ground_state": {"method": "r²SCAN", "program": "dft", "energy_above_hull_meV_per_atom": 0, "magnetic_order": "none"}, "notes_on_the_results": {"notes": ["The plasma frequency is 3.28 eV in the ab plane and 3.61 along c, with a root mean square of 3.39. On their own k-mesh, these sums have 0.19 states per eV and atom at the Fermi level.", "The resistivity times λ is 32.6 × 10⁻¹⁶ Ω m² in the ab plane and 20.1 along c, with a harmonic mean of 27.0."]}, "run_times": {"this_property": ["r²SCAN single point with band energies, 2 runs (8 atoms, 384 k-points): 16 s (bands at 75 k-points) and 40 s (bands at 168 k-points) on 4 vCPUs.", "r²SCAN single point with band energies, 3 runs (8 atoms, 384 k-points): from 12 s (bands at 396 k-points) to 15 s (bands at 320 k-points) on 16 vCPUs (AMD EPYC), summing to 39 s.", "BoltzTraP2, band interpolation and Boltzmann transport, 3 runs (8 atoms, 6 bands): from 8 s (75 irreducible k-points) to 10 s (168 irreducible k-points) on 4 vCPUs (Intel Xeon), summing to 26 s.", "Together these used 16 vCPU-minutes."]}}